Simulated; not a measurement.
{"formula": "Nb3B2S", "space_group": "P6_3/mmc", "property": "plasma frequency and Fermi velocity", "method": {"name": "r²SCAN", "program": "The DFT code and BoltzTraP2 26.3.1", "known_error": "In our tests on 28 metals, its plasma frequencies missed the measured ones by 13% in the median and were mostly too high, most of all in the magnets Fe and FeSn, at 1.7 and 2.6 times the measured."}, "notes": ["BoltzTraP2 interpolated the bands from 320 irreducible k-points. The sums over the Fermi surface are at 300 K, without spin–orbit coupling. The plasma frequency is Drude's, unscreened. All electrons are taken to have one mean free path λ, which isn't calculated. Correlations that make electrons heavier are left out."], "values": {"plasma_frequency_eV": 4.25, "rms_fermi_velocity_1e5_m_per_s": 5.01, "resistivity_times_mean_free_path_1e-16_ohm_m2": 14.9, "lowest_plasma_frequency_eV": 4.08, "highest_plasma_frequency_eV": 4.34, "resistivity_times_mean_free_path_along_best_axis_1e-16_ohm_m2": 14.6, "resistivity_times_mean_free_path_along_worst_axis_1e-16_ohm_m2": 15.6}, "structure": {"cell": {"a": 3.331, "c": 16.894}, "sites": [["Nb", "2a", 0, 0, 0], ["Nb", "4f", "1/3", "2/3", 0.1465], ["B", "4f", "1/3", "2/3", 0.5777], ["S", "2b", 0, 0, 0.25]], "relaxed_in": "r²SCAN", "starting_structure": "a calculated one from the Open Quantum Materials Database"}, "ground_state": {"method": "r²SCAN", "program": "dft", "energy_above_hull_meV_per_atom": 87, "magnetic_order": "none"}, "notes_on_the_results": {"notes": ["The plasma frequency is 4.34 eV in the ab plane and 4.08 along c, with a root mean square of 4.25. On their own k-mesh, these sums have 0.37 states per eV and atom at the Fermi level.", "The resistivity times λ is 14.6 × 10⁻¹⁶ Ω m² in the ab plane and 15.6 along c, with a harmonic mean of 14.9."]}, "run_times": {"this_property": ["r²SCAN single point with band energies (12 atoms, 432 k-points, bands at 48 k-points): 14 s on 4 vCPUs (AMD EPYC).", "r²SCAN single point with band energies, 4 runs (12 atoms, 432 k-points): from 5 s (bands at 132 k-points) to 13 s (bands at 320 k-points) on 16 vCPUs (AMD EPYC), summing to 36 s.", "BoltzTraP2, band interpolation and Boltzmann transport, 3 runs (12 atoms, 9 bands): from 4 s (48 irreducible k-points) to 7 s (320 irreducible k-points) on 4 vCPUs (AMD EPYC), summing to 16 s.", "Together these used 12 vCPU-minutes."]}}